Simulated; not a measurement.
{"formula": "Mg4PdAgAu2", "space_group": "R-3m", "property": "Mössbauer parameters", "of": {"nucleus": "197Au"}, "method": {"name": "r²SCAN", "program": "dft", "known_error": "Those of linear gold(I) were 11 to 38% too small, and those of square-planar gold(III) up to 1.9 mm/s off, most of all where the measured one is near zero."}, "notes": ["Spin–orbit coupling is left out, which can move the gradients at and beside Au. In our tests it moved some heavy elements' by next to nothing, and Bi's in Bi₂Se₃ by over half.", "The line was fitted to shifts from −1.47 to +2.45 mm/s, so one outside that range may be further off."], "values": {"sites": {"Au": {"isomer_shift_mm_per_s": null, "quadrupole_splitting_mm_per_s": -0.02, "Vzz_1e21_V_per_m2": -0.172, "asymmetry": 0, "Vzz_axis": "along c (towards a neighbouring Mg)"}}}, "structure": {"cell": {"a": 4.586, "c": 22.533}, "sites": [["Mg", "6c", 0, 0, 0.1223], ["Mg", "6c", 0, 0, 0.3725], ["Pd", "3a", 0, 0, 0], ["Ag", "3b", 0, 0, 0.5], ["Au", "6c", 0, 0, 0.2494]], "relaxed_in": "r²SCAN", "starting_structure": "a calculated one from the Alexandria database"}, "ground_state": {"method": "r²SCAN", "program": "dft", "energy_above_hull_meV_per_atom": 0, "magnetic_order": "none"}, "notes_on_the_results": {"notes": ["The parameters are for atoms at rest. Velocities are for the γ ray of 77.3 keV. The splitting has the sign of eQVzz, for the ground level's tabulated quadrupole moment Q of +547 mb (Stone, IAEA, INDC(NDS)-0833, 2021).", "At Au the isomer shift comes out as +4.42 mm/s.", "By Löwdin's projections in the DFT code, Au's d orbitals hold 9.82 electrons, and dxy + dx²−y² − (dxz + dyz)/2 − dz² is 0.00, with z along the axis of Vzz. These counts move charge from anions to cations, so they compare only between sites with like neighbours, and to about 0.03 electron. A positive imbalance makes Vzz more positive, but uneven p orbitals, which aren't counted, often outweigh it.", "The isomer shift is against a source in Pt, from the density at the nucleus by a straight line that is fitted to the measured shifts of 12 sites. It misses those by nearly a fifth of their range, so the shift isn't given as a value."]}, "run_times": {"this_property": ["r²SCAN single point with electric field gradients (8 atoms, 2,916 k-points): 35 s on 4 vCPUs (Intel Xeon).", "r²SCAN single point with electric field gradients on a coarser k-mesh as a check (8 atoms, 1,372 k-points): 70 s on 4 vCPUs (Intel Xeon).", "r²SCAN single point (8 atoms, 864 k-points): 22 s on 4 vCPUs (AMD EPYC).", "Together these used 8.5 vCPU-minutes."]}}